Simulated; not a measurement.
{"formula": "VSi2", "space_group": "P6_422", "property": "a calculation that gave no result", "of": "the elastic constants, and the bulk, shear and Young's moduli, in a hybrid", "method": {"name": "small strains in a hybrid, starting from the crystal as relaxed in HSEsol", "program": "dft", "in_general": "The crystal is strained slightly along each independent direction, in the hybrid that relaxed it and its own magnetic order. Each cell's atoms are relaxed on a coarse k-mesh, and r²SCAN's change of stress on a fine one corrects for that, except in a magnetic or correlated insulator, or where a strain nearly closes r²SCAN's gap. The moduli are Hill's means at 0 K. The DFT code relaxes the crystal and each strained cell's atoms, and gives the stresses. Our own scripts combine them and fit the constants."}, "notes": ["Its times may leave out other runs that it had begun."], "structure": {"cell": {"a": 4.488, "c": 6.28}, "sites": [["V", "3c", 0.5, 0, 0], ["Si", "6i", 0.1636, 0.3272, 0]], "relaxed_in": "HSEsol", "starting_structure": "a measured one from the Crystallography Open Database"}, "notes_on_the_results": {"notes": ["The electrons did not reach self-consistency."]}, "run_times": {"this_calculation": ["r²SCAN relaxation in a fixed cell for the elastic constants, 4 runs (9 atoms, 1,521 k-points, spin-polarised, 3 steps): 42 to 94 s each on 16 vCPUs, summing to 4.3 min.", "r²SCAN relaxation in a fixed cell for the elastic constants, with its SCF unconverged, 4 runs (9 atoms, 1,521 k-points, spin-polarised): 2.7 to 4.9 min each on 16 vCPUs, summing to 14 min.", "Together these used 4.8 vCPU-hours."]}}